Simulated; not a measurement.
{"formula": "Al8SiO14", "space_group": "Pmc2_1", "property": "surface energy and band edges", "of": {"face": "(0 1 1)", "terminations": ["O, with Al at 0.84 Å, O at 0.96 Å, O at 1.04 Å, Al at 1.28 Å, AlO at 1.42 Å, Al at 1.89 Å, O at 2.00 Å, O at 2.22 Å and Al at 2.59 Å beneath it as cut", "O, with Al at 0.88 Å, O at 1.72 Å, O at 2.20 Å and O at 2.68 Å beneath it as cut"]}, "method": {"name": "r²SCAN on a slab", "program": "dft"}, "notes": ["The cut isn't flat, but goes round some atoms.", "The cut breaks 8.4 Al–O (1.73 to 2.20 Å) bonds per nm², for the two new faces together.", "The slab's two sides differ, so its energy and stress are their means, and any pair of numbers is in the order of the terminations.", "The slab is bare and stoichiometric. A learned potential (PET-OMat) chose its cut.", "The remaining notes are on the crystal's structure and ground state.", "The gap in r²SCAN is typically 20 to 30% too narrow, by our tests."], "caution": "Some of these results are doubtful; see the notes after them.", "structure": {"cell": {"a": 2.938, "b": 7.688, "c": 22.99}, "sites": [["Al", "2a", 0, -0.003, 0], ["Al", "2a", 0, 0.0632, 0.1306], ["Al", "2a", 0, 0.1047, 0.7964], ["Al", "2a", 0, 0.4414, 0.6987], ["Al", "2a", 0, 0.4845, 0.825], ["Al", "2b", 0.5, 0.2684, 0.5858], ["Al", "2b", 0.5, 0.2302, 0.2442], ["Al", "2b", 0.5, 0.2459, 0.9108], ["Si", "2a", 0, 0.3737, 0.0292], ["O", "2a", 0, 0.1611, 0.8708], ["O", "2a", 0, 0.1587, 0.1964], ["O", "2a", 0, 0.2028, 0.5352], ["O", "2a", 0, 0.1802, 0.0597], ["O", "2a", 0, 0.3202, 0.7657], ["O", "2a", 0, 0.3447, 0.6295], ["O", "2a", 0, 0.3165, 0.2896], ["O", "2a", 0, 0.3426, 0.9605], ["O", "2b", 0.5, 0.0059, 0.2797], ["O", "2b", 0.5, 0.0523, 0.6199], ["O", "2b", 0.5, 0.0488, 0.964], ["O", "2b", 0.5, 0.4492, 0.8653], ["O", "2b", 0.5, 0.4409, 0.2008], ["O", "2b", 0.5, 0.4699, 0.0471]], "relaxed_in": "r²SCAN", "starting_structure": "a calculated one from the Materials Project", "slab": {"atoms": 138, "thickness_A": 21.9, "surface_cell": {"a": 2.94, "b": 24.24, "gamma": 90.0}}}, "values": {"mean_surface_energy_J_per_m2": null, "ionisation_energy_eV": null, "electron_affinity_eV": null}, "ground_state": {"method": "r²SCAN", "program": "dft", "energy_above_hull_meV_per_atom": 104, "magnetic_order": "none"}, "notes_on_the_results": {"notes": ["As cut, the slab has an electric field inside, from a polar cut or from charge that passes between its sides, and it wasn't relaxed. Another termination of this face needn't have one. Such a field tilts a slab's levels, and makes its energy depend on its thickness. So its figures are unreliable, and none is given as a value."], "on_the_method": {"known_error": "None applies, since it gives no value."}}, "run_times": {"this_property": ["The learned potential PET-OMat, first guess at the structure, which DFT may not use (46 atoms): 15 s on 4 vCPUs (AMD EPYC).", "The learned potential PET-OMat, screening and relaxations of candidate slabs, 8 runs: from 10 s (at most 128 atoms) to 16 min (at most 200 atoms, 7 faces) on 16 vCPUs, summing to 51 min.", "r²SCAN single point, 24 runs: from 12 s (46 atoms, 35 k-points) to 23 min (230 atoms, 38 k-points, cell with vacuum) on 16 vCPUs (AMD EPYC), summing to 83 min.", "r²SCAN single point, 2 runs (46 atoms, 28 k-points): 38 to 40 s each on 4 vCPUs (AMD EPYC).", "r²SCAN single point, 2 runs: 6 s (46 atoms, 513 k-points) and 8 s (92 atoms, 240 k-points) on one H100 GPU.", "r²SCAN single point (46 atoms, 418 k-points): 8.0 min on 4 vCPUs (Intel Xeon Platinum 8488C).", "r²SCAN relaxation in a fixed cell, 3 runs (cell with vacuum): from 38 s (92 atoms, 6 k-points, 5 steps) to 9.8 min (138 atoms, 26 k-points, 19 steps) on 16 vCPUs (AMD EPYC), summing to 12 min.", "r²SCAN single point with band energies (138 atoms, 57 k-points, bands at 19 k-points, cell with vacuum): 4.9 min on 16 vCPUs (AMD EPYC).", "r²SCAN single point with band energies (46 atoms, 21 k-points, bands at 1 k-point): 25 s on 4 vCPUs (AMD EPYC).", "HSE06 single point (46 atoms, 21 k-points): 29 s on 16 vCPUs (AMD EPYC).", "Together these used 41 vCPU-hours and 14 s of an H100.", "These runs were for 8 cuts of its faces together."]}}